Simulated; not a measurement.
{"formula": "Pt(NH3)2(OH)Cl·H2O", "space_group": "P2_1/c", "property": "spin–orbit splittings at the band edges", "method": {"name": "r²SCAN with spin–orbit coupling", "program": "dft", "known_error": "In our tests on 11 semiconductors with no atom heavier than tellurium, r²SCAN's split-off energies were typically 5% under the measured ones (in Carrier and Wei, arXiv:cond-mat/0403409), while its gaps are usually too narrow, and its spin splittings have had only one test against measurement (Sakano et al., arXiv:1205.3005)."}, "notes": ["The bands, and so the gap, were made self-consistent with spin–orbit coupling, with no atom moved.", "The crystal has an inversion, which with time reversal keeps every level twofold, so no band's spins are split.", "Coordinates of k are in the reciprocal axes of the conventional cell.", "The remaining notes are on the crystal's structure and ground state.", "In a crystal of molecules, the gap in r²SCAN+rVV10 was typically 35 to 45% narrower than by G₀W₀ in our tests.", "With spin–orbit coupling a gap in r²SCAN+rVV10 is usually too narrow, so it needn't be nearer the real one than the gap without."], "structure": {"cell": {"a": 7.733, "b": 4.176, "c": 18.868, "beta": 110.03}, "sites": [["N", "4e", 0.1232, 0.1985, 0.1093], ["N", "4e", 0.3031, 0.2419, 0.3766], ["H", "4e", 0.0072, 0.7692, 0.2383], ["H", "4e", 0.0779, -0.0231, 0.0877], ["H", "4e", 0.2221, 0.1602, 0.1606], ["H", "4e", 0.1837, 0.197, 0.5746], ["H", "4e", 0.2596, 0.0308, 0.8591], ["H", "4e", 0.2659, 0.7559, 0.24], ["H", "4e", 0.3572, 0.1405, 0.3394], ["H", "4e", 0.4056, 0.2588, 0.4278], ["H", "4e", 0.4768, 0.6972, 0.2557], ["Pt", "4e", 0.0902, 0.5296, 0.8844], ["O", "4e", 0.0683, 0.5933, 0.221], ["O", "4e", 0.3896, 0.6342, 0.7562], ["Cl", "4e", 0.2671, 0.6936, 0.0041]], "relaxed_in": "r²SCAN+rVV10", "starting_structure": "a calculated one from the Materials Project"}, "values": {"r²SCAN_gap_without_the_coupling_eV": 3.28, "r²SCAN_gap_with_the_coupling_eV": 3.16, "valence_top_at": "near k = (0.08, 0.29, −0.17)", "conduction_bottom_at": "near k = (0.25, 0.21, −0.58)", "valence_spin_splitting_meV": 0, "valence_spin_splitting_coefficient_α_eV_Å": 0, "conduction_spin_splitting_meV": 0, "conduction_spin_splitting_coefficient_α_eV_Å": 0}, "ground_state": {"method": "r²SCAN+rVV10", "program": "dft", "energy_above_hull_meV_per_atom": 62, "magnetic_order": "none"}, "notes_on_the_results": {"notes": ["Without the coupling, neither edge is a threefold level that lies clear of the other bands, so no split-off energy is given."]}, "run_times": {"this_property": ["r²SCAN single point, 2 runs (60 atoms): 9 s (16 k-points) and 16 s (80 k-points) on 16 vCPUs (Intel Xeon).", "r²SCAN single point with band energies, 3 runs (60 atoms, 16 k-points): from 14 s (bands at 17 k-points) to 24 s (bands at 45 k-points) on 16 vCPUs (Intel Xeon), summing to 57 s.", "r²SCAN+SOC single point with band energies (60 atoms, 16 k-points, with a search for the band edges over many further k-points): 37 s on 16 vCPUs (Intel Xeon).", "Together these used 32 vCPU-minutes."]}}